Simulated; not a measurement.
{"property": "core-level binding energies and their shifts (XPS)", "surface": "bare RuAl(110)", "species": "N2 (nitrogen), adsorbed whole. 1 of its N is bonded to 1 Ru of the surface.", "structure_from": "r²SCAN+rVV10 in our DFT code relaxed it, after a search with a learned potential. It's the lowest structure found in which the adsorbate stays whole, and its reactions, which may lead lower, weren't searched for. In that functional it lies at -0.99 eV from the clean slab and the free adsorbate.", "series": ["Core levels after adsorption of light diatomic gases on bare RuAl(110), changing the molecule", "Core levels after adsorption of N2 on bare silicides and aluminides, changing the compound"], "slab": "The slab was cut from the bulk crystal, with 4 atomic layers. The lowest 2 are held at the bulk's places. Here its cell has 32 Ru, 32 Al and 2 N in all, on 1.00 nm², which makes 1.00 of the added species per nm².", "definition": "A binding energy is the energy that takes one electron out of that atom's core shell, with the other electrons relaxed and the nuclei held, as in the main line of an X-ray photoelectron spectrum (XPS). It counts from the Fermi level. For a shift from a gas, the clean face's work function is added. A shift is this line less the other, so that a positive one is a higher binding energy. Its initial-state part is the change in the depth of the shell's Kohn–Sham level without a hole, and its final-state part is the rest, which is negative where the hole is better screened. Satellites, multiplets and vibrations are left out.", "method": "Plane-wave PAW DFT in VASP 6.6.1, in r²SCAN, RPBE and PBEsol, all on that one structure, with a cutoff of 450 eV, real-space projectors, Gaussian smearing of 0.15 eV, a Γ-centred 3×3 mesh, and the Coulomb kernel cut off across the vacuum. The PAW files are Ru, Al_GW and N_GW. Each energy is the difference of two self-consistent total energies, with and without the hole (ΔSCF). The hole is spherical and has no spin, and the rest of the core is frozen. The runs have no spin. The electron goes to the Fermi level. Our own classical correction, for a charge and its mirror image with the calculated dipole, takes out the repulsion of the hole's periodic images. Charges are Bader's, from critic2, and count the hole's own. They're only a rough guide to a shift, since a hole makes its atom's basin swell, and the border between two atoms of one element moves easily. So a species' gain of Bader electrons overstates what the hole draws from the slab, most of all where its atom is bonded to the surface. A bond here is a distance within about 0.4 Å of the sum of two covalent radii.", "scale": "The calculation gives only differences, so each functional is made to match one measured line of each element, which no shift depends on: N 1s at 405.52 eV in NH3 gas (as given by Jana and Herbert, 2023); Ru 3d5/2 at 280 eV from the Fermi level in ruthenium (as given by the X-Ray Data Booklet); Al 2p3/2 at 72.7 eV from the Fermi level in aluminium (as given by Preobrajenski et al., 2021).", "known_errors": "Our lab check was on faces of metals, clean and with atoms or small molecules. r²SCAN missed 19 measured shifts of the substrate's own top atoms by 0.07 eV on average, or 20% of their mean size (RPBE by 0.06 eV and PBEsol by 0.06 eV), and by 0.1 at most, and had the right sign in 15 of the 15 of 0.2 eV or more. It missed 34 binding energies by 0.20 eV on average, or 0.05% (RPBE by 0.26 eV and PBEsol by 0.27 eV), and by 0.7 at most. In a change of those from one species or surface to another it missed by 0.29 eV, or 23% of the changes' mean size. That met our own marks. It had no case like this one, with such a species on this sort of substrate, so these values' errors may be larger. The scale of Ru and Al is set in a metallic crystal, and carries over to other materials less well. On such scales r²SCAN's binding energies of gases were off from measurements by -0.1 to +0.1 eV for Sn, -1.2 to -0.3 eV for Ti, -1.1 to -0.3 eV for Cr, +0.3 to +0.4 eV for Fe and +0.2 to +0.9 eV for Co (at most 0.3%), and no other element was tested. A distance between such a line and another element's has that error too, and shifts between like compounds should be surer. On the molecules by which we chose the PAW files, r²SCAN's shifts differed on average from those of all-electron PySCF, whose whole core relaxes, by 0.04 eV for N (1%; 8 molecules; 0.02 eV in the final-state part alone), 0.34 eV for Ru (5%; 3 molecules; 0.07 eV in the final-state part alone) and 0.15 eV for Al (6%; 6 molecules; 0.09 eV in the final-state part alone). In tests on Al, Cu or Ru, a line moved by 0.02 eV on average and 0.07 at most with the holes twice as far apart, at the same coverage (6 holes, in PBEsol); by 0.01 eV on average and 0.02 at most with a finer k-mesh (6 holes, in PBEsol); by 0.04 eV on average and 0.14 at most with a cutoff of 600 eV and exact projectors (6 holes, in r²SCAN). At the top of a tall species the holes' distance moved one by 0.11 eV. No thicker slab of a metal was tested. No shift of a surface species from a free molecule was checked against measurements, and such a one also has the error of the face's vacuum level. The lines are for this coverage, and include the field of the species in the other cells. In three PBEsol tests outside metals, a quarter of the coverage moved a line by 0.14 to 0.37 eV, or 14 to 27% of the species' change to the vacuum level. A line also depends on its structure: bonds 0.02 Å shorter moved one molecule's Hf 4f by 0.22 eV.", "substrate": {"about": "Its own lines are of a hole in a supercell of 128 atoms of the bulk crystal, at the slab's calculated lattice. The scales' crystals have lattices of their own, so even a pure metal's line can differ a little from the one that sets its scale.", "binding_energy_eV": {"Ru 3d5/2": {"r²SCAN": 278.67, "RPBE": 278.71, "PBEsol": 278.68}, "Al 2p3/2": {"r²SCAN": 71.62, "RPBE": 71.71, "PBEsol": 71.67}}, "clean_face's_work_function_eV": {"r²SCAN": 4.75, "RPBE": 4.58, "PBEsol": 4.8}, "work_function_with_the_species_in_r²SCAN_eV": 4.93}, "lines": [{"line": "N 1s", "atom": "N1", "which_is": "N in N2, bonded to N, and to Ru of the surface", "atoms_like_it_with_itself": 1, "bond_lengths_ang": {"N": [1.11], "surface Ru": [1.97]}, "height_over_the_clean_face's_outermost_heavy_atom_ang": 2.1, "binding_energy_eV": {"r²SCAN": 400.3, "RPBE": 400.11, "PBEsol": 400.29}, "shifts": [{"from": "free N2's N bonded to N", "eV": {"r²SCAN": -4.83, "RPBE": -4.98, "PBEsol": -4.79}, "initial-state_part_in_r²SCAN_eV": 0.58, "final-state_part_in_r²SCAN_eV": -5.41}], "in_r²SCAN": {"bader_charge_without_and_with_the_hole_e": [-0.55, -0.83], "species'_gain_of_bader_electrons_with_the_hole": 0.91, "correction_for_the_hole's_images_already_included_eV": 0.0}}, {"line": "N 1s", "atom": "N2", "which_is": "N in N2, bonded to N", "atoms_like_it_with_itself": 1, "bond_lengths_ang": {"N": [1.11]}, "height_over_the_clean_face's_outermost_heavy_atom_ang": 3.2, "binding_energy_eV": {"r²SCAN": 398.6, "RPBE": 398.5, "PBEsol": 398.62}, "shifts": [{"from": "free N2's N bonded to N", "eV": {"r²SCAN": -6.54, "RPBE": -6.59, "PBEsol": -6.46}, "initial-state_part_in_r²SCAN_eV": -0.51, "final-state_part_in_r²SCAN_eV": -6.03}], "in_r²SCAN": {"bader_charge_without_and_with_the_hole_e": [0.3, -0.64], "species'_gain_of_bader_electrons_with_the_hole": 0.99, "correction_for_the_hole's_images_already_included_eV": 0.0}}, {"line": "Ru 3d5/2", "atom": "Ru3", "which_is": "surface Ru bonded to 6 Al and 4 Ru, and to N of the species", "atoms_like_it_with_itself": 1, "bond_lengths_ang": {"Al": [2.58, 2.58, 2.58, 2.58, 2.69, 2.69], "Ru": [3.02, 3.02, 3.08, 3.08], "species N": [1.97]}, "height_over_the_clean_face's_outermost_heavy_atom_ang": 0.2, "binding_energy_eV": {"r²SCAN": 279.1, "RPBE": 279.12, "PBEsol": 279.09}, "shifts": [{"from": "the substrate's own line", "eV": {"r²SCAN": 0.43, "RPBE": 0.41, "PBEsol": 0.41}, "initial-state_part_in_r²SCAN_eV": 0.45, "final-state_part_in_r²SCAN_eV": -0.02}], "in_r²SCAN": {"bader_charge_without_and_with_the_hole_e": [-1.45, -1.34], "correction_for_the_hole's_images_already_included_eV": 0.0}}], "agreement_of_the_functionals": {"shifts_whose_sign_they_agree_on": 3, "shifts_whose_sign_they_disagree_on": 0, "their_mean_span": "0.12 eV, or 3% of the shifts' mean size"}, "clean_face's_top_atoms'_binding_energies_in_r²SCAN_eV": ["Ru bonded to 6 Al and 4 Ru, 0.0 Å deep: 278.53", "Ru bonded to 8 Al and 6 Ru, 2.1 Å deep: 278.81"], "structure": {"about": "In Å, with z along the outward normal. The atoms with lines are numbered, and the rest of the species and the slab's nearest atoms follow.", "cell_ang": [[11.907, 0.0, 0.0], [-5.954, 8.42, 0.0], [0.0, 0.0, 20.0]], "atoms": ["N1 0.00 0.00 0.00", "N2 0.00 0.00 1.11", "Ru3 0.00 0.00 -1.97", "Al 1.49 -2.10 -2.14", "Al -1.49 2.10 -2.14", "Al 1.49 2.10 -2.14", "Al -1.50 -2.10 -2.14", "Al -1.48 0.00 -4.21", "Al 1.48 0.00 -4.21", "Ru -3.01 0.00 -2.15", "Ru 3.01 0.00 -2.15", "Ru 0.00 -2.10 -4.22", "Ru 0.00 2.10 -4.22"]}, "run_times": ["the ground state of a slab in VASP, in PBEsol and then RPBE and then r²SCAN (66 atoms): 1,048 s on 16 vCPUs (AMD EPYC).", "a core hole of a slab in VASP, in PBEsol and then RPBE and then r²SCAN, 3 runs (66 atoms): 918 to 1,100 s each on 16 vCPUs (AMD EPYC, Intel Xeon)."]}